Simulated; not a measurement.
{"formula": "Sr3AlTi2O9", "space_group": "P-3m1", "property": "band gap", "method": {"name": "HSE06, without phonons or spin–orbit coupling", "program": "dft", "known_error": "In our tests HSE06 and r²SCAN disagreed on which magnets are half-metals, as on Co₂MnSi and Co₂FeSi, and we have no test of one spin's gap against measurement."}, "notes": ["HSE06 exaggerates a metal's splitting of the spins, and can make a half-metal of one that really has no such gap, or no moments.", "The calculation keeps the crystal's symmetry, so it could miss a gap that needs orbitals or charges to order, or atoms to pair.", "The remaining notes are on the crystal's structure and ground state.", "r²SCAN can give a metal moments that are too large, or that the real one lacks, and can choose the wrong order."], "caution": "The crystal's structure or ground state is in some doubt; see the notes after the results.", "values": {"band_gap_eV": 0.0, "gap_of_one_spin_eV": 4.37, "sizes_of_the_largest_moments_within_atomic_spheres_μB": {"O": 0.13}}, "structure": {"cell": {"a": 5.474, "c": 6.707}, "sites": [["Sr", "1a", 0, 0, 0], ["Sr", "2d", "1/3", "2/3", 0.3319], ["Al", "1b", 0, 0, 0.5], ["Ti", "2d", "1/3", "2/3", 0.8232], ["O", "3e", 0.5, 0, 0], ["O", "6i", 0.1644, 0.8356, 0.6635]], "relaxed_in": "r²SCAN", "starting_structure": "a calculated one from the Alexandria database"}, "ground_state": {"method": "r²SCAN", "program": "dft", "energy_above_hull_meV_per_atom": 25, "band_gap_eV": 0.0, "magnetic_order": "ferromagnetic", "kind_of_order_is_decided_in_this_method": false}, "notes_on_the_results": {"notes": ["It is a half-metal in HSE06: the majority spin has a gap of 4.37 eV, with the Fermi level about 0.3 eV above the gap's lower edge.", "In r²SCAN it isn't a half-metal.", "The remaining notes are on the crystal's structure and ground state.", "The magnetic order is undecided, since the lowest states are too close to rank with confidence.", "The ground state's Fermi level lies about 0.4 eV below a gap of about 2.7 eV, with 1 hole between them for every 15 atoms. The crystal's carriers and moments are those of holes in its anions' p bands. A functional without exact exchange spreads such holes too far, and so can a hybrid on the same symmetric structure. A real crystal would probably trap them, on single anions or in bonds between two, and not be a magnetic metal."]}, "run_times": {"this_property": ["HSE06 single point with band energies (15 atoms, 100 k-points, bands at 8 k-points, spin-polarised): 67 s on 16 vCPUs (AMD EPYC).", "PBEsol+U single point (15 atoms, 18 k-points, spin-polarised): 8 s on 4 vCPUs (AMD EPYC).", "HSE06 single point (15 atoms, 100 k-points, spin-polarised): 49 s on 16 vCPUs (AMD EPYC).", "Together these used 31 vCPU-minutes."]}}